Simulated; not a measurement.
{"formula": "HgAl2Se4", "space_group": "Fd-3m", "property": "relaxed structure and formation energy", "method": {"name": "r²SCAN", "program": "dft", "known_error": "On compounds other than oxides and halides in our tests, it missed measured formation enthalpies by 0.06 eV per atom and volumes by 1.6% on average. Its competing phases and elements may have used any of our builds. Put on one zero, their energies agreed within 0.13 meV per atom in nine of ten, but about one magnetic run in fifty ended in another state."}, "notes": ["A learned potential took the relaxation's first steps, and DFT finished it. No distortion of lower symmetry was looked for, except any that an order of spins or orbitals brings, so the crystal may be unstable against one.", "The values with spin–orbit coupling rest on a further run, with no atom moved. All the others leave it out.", "The hull is built from a list of measured and predicted phases of these elements, in the same method. Most of those were relaxed by a learned potential and then loosely by DFT, which in a few left the potential's cell as it was.", "The formation energy is relative to solid Hg, fcc Al and trigonal Se.", "A real form can lie above another if it is made at high pressure or temperature. DFT can also misrank two forms, as r²SCAN puts rutile above anatase, and hcp Co above bcc.", "With spin–orbit coupling a gap in r²SCAN is usually too narrow, so it needn't be nearer the real one than the gap without."], "caution": "Some of these results are doubtful; see the notes after them.", "structure": {"origin_choice": 2, "cell": {"a": 10.89}, "sites": [["Hg", "8a", 0.125, 0.125, 0.125], ["Al", "16d", 0.5, 0.5, 0.5], ["Se", "32e", 0.2642, 0.2642, 0.2642]], "relaxed_in": "r²SCAN", "before_relaxation": {"source": "a calculated one from the Materials Project", "space_group": "Fd-3m", "origin_choice": 2, "cell": {"a": 10.854}, "sites": [["Hg", "8a", 0.125, 0.125, 0.125], ["Al", "16d", 0.5, 0.5, 0.5], ["Se", "32e", 0.2642, 0.2642, 0.2642]]}}, "values": {"formation_energy_eV_per_atom": -0.774, "energy_above_hull_meV_per_atom": 55, "cohesive_energy_eV_per_atom": 3.31, "band_gap_eV": 0.93, "gap_is_direct": false, "least_direct_gap_eV": 0.95, "density_g_per_cm3": 5.87, "volume_Å3_per_atom": 23.06, "magnetic_order": "none", "formation_energy_with_spin_orbit_eV_per_atom": -0.778, "band_gap_with_spin_orbit_eV": 0.83, "least_direct_gap_with_spin_orbit_eV": 0.83, "dimensions_of_bonding": 3, "is_polar": false, "nearest_neighbours_Å": {"Al–Se": 2.58, "Hg–Se": 2.63}, "neighbours": {"Hg": "4 Se at 2.63 Å [HgSe₄ tetrahedron]", "Al": "6 Se at 2.58 Å [AlSe₆ octahedron, angles 83 to 97°]", "Se": "3 Al at 2.58 Å and 1 Hg at 2.63 Å"}, "shortest_distances_of_other_pairs_Å": {"Al–Al": 3.85}, "lowest_mixture_of_other_formulas": [{"formula": "Al2Se3", "space_group": "Cc", "share_of_atoms": 0.714, "formation_energy_eV_per_atom": -1.006, "structure_is_from": "the Materials Project"}, {"formula": "HgSe", "space_group": "P3_221", "share_of_atoms": 0.286, "formation_energy_eV_per_atom": -0.261, "structure_is_from": "the Materials Project"}], "energy_above_that_mixture_meV_per_atom": 19}, "measured": ["Measured: density 6.06 g/cm³ (spinel, metastable high-pressure phase, X-ray density).", "Measured on Al2HgSe4 (I-4): volume 24.99 Å³/atom (diffraction)."], "notes_on_the_results": {"notes": ["Through its 4 Se, Hg shares corners with 12 Al. Through its 6 Se, Al shares edges with 6 Al, and corners with 6 Hg.", "The crystal lies 55 meV per atom above another structure of this formula, a measured one (COD 1537368) in space group I-4. That structure has a formation energy of −0.829 eV per atom and 26.1 Å³ per atom, and is listed with 7 atoms in its primitive cell. On its own mesh of k-points, that structure's gap is 1.9 eV in r²SCAN.", "The HgSe in the mixture lies 5 meV per atom below its usual form, which is in space group F-43m (COD 9000047).", "The relaxed crystal is itself among the listed phases, one from the Materials Project, and the Materials Project or the COD lists a sample in its space group.", "No moments survive from a start with parallel spins.", "The band gap is indirect, from a point near k = (0.29, 0.29, 0) to Γ. At their nearest, the two edges' k-points lie 0.23 Å⁻¹ apart. The least direct gap lies at Γ. Here k is in the reciprocal axes of the conventional cell.", "Without spin–orbit coupling, a narrow gap in r²SCAN of a compound of Sb, Te, Hg or Tl can be too wide as well as too narrow."]}, "run_times": {"relaxation_and_ground_state": ["r²SCAN single point, 4 runs (14 atoms): from 8 s (3×3×3 k-mesh, spin-polarised) to 9 s (128 k-points) on 4 vCPUs (AMD EPYC), summing to 33 s.", "r²SCAN relaxation (14 atoms, 4×4×4 k-mesh, 3 steps): 11 s on 4 vCPUs (AMD EPYC).", "r²SCAN single point with band energies, 2 runs (14 atoms, 4×4×4 k-mesh): 10 s (bands at 9 k-points) and 15 s (bands at 33 k-points) on 4 vCPUs (AMD EPYC).", "r²SCAN+SOC single point with band energies, 2 runs (14 atoms, 4×4×4 k-mesh): 9 s (with a search for the band edges over many further k-points) and 10 s (bands at 6 k-points) on 16 vCPUs (AMD EPYC).", "Together these used 9.7 vCPU-minutes."]}}